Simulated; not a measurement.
{"material": "amorphous SiO₂/largely crystalline HfO₂ with an oxide layer of 50% Mg and 50% Ti", "family": "dipole layers between amorphous silica and largely crystalline hafnia", "design": {"dopant": "Mg", "codopant": "Ti", "share": 50}, "added_cations_1e14_per_cm2": {"Mg": 3.63, "Ti": 3.63}, "method": "Learned potentials made this structure. NEP89 quenched the two films, and PET-MAD relaxed them, and then, with every mass set to 25 u, melted the middle of the stack at 5000 K, held it at 3200 K for 4.5 ps, cooled it to 1400 K in 9 ps and then to 100 K, and relaxed it. r²SCAN at 500 eV (PAW, Γ point, dipole correction) then relaxed it for up to 12 steps, towards 0.12 eV/Å. Atoms tagged 0 stayed where the potentials put them, and those tagged 2 moved as one body. The undoped stacks' and crystalline oxides' values were calculated beforehand in the DFT code, with the same PAW files. A threshold shift is the vacuum step of a blank, which is the same stack with a layer of HfO₂, less this stack's.", "check_against_measurements": "This method missed its check: for six elements, differences between mean shifts were 0.32 V off, where 0.25 was allowed and predicting no change gives 0.44. That supports a large change's direction, and not its size. The other quantities are unchecked. Measured with Ti alone, in other stacks: about +0.25 V for 1 nm of its oxide (Maeng et al., Applied Physics Letters 96, 082905, 2010).", "limits": "There is no silicon channel, gate metal or fixed charge, and the layer was put at the interface by hand. The potentials have no explicit long-range electrostatics. PET-MAD's energies favour large dipoles more than r²SCAN's do, so it probably exaggerates differences between layers. The slab's free faces can set its gap. The melt's height is fixed by an assumed volume for each oxide, which the added thickness mostly repeats.", "note": "This is one small glass. Its step scatters from glass to glass by 0.6 to 1.2 V, depending on the layer, so only the mean of many is a prediction. A state's shares are as the DFT code divides it among the atoms, and another division would give other shares.", "zero_of_the_shifts": "The blank only adds HfO₂ to HfO₂, which should shift nothing, yet its vacuum step lies 0.26 ± 0.05 V from that of the stack with no layer, for an unknown cause. So the zero of these shifts is unsure by about that much, and those from the blank were mostly more negative than the measured ones. This layer's mean shift is negative from the blank and positive from the stack with no layer, so the calculation doesn't show which way it moves a threshold.", "threshold_shift_of_all_cells_V": {"mean": -0.203, "standard_error": 0.084, "cells": 128, "mean_from_the_stack_with_no_layer": 0.062}, "r2SCAN": {"vacuum_step_hafnia_less_silica_eV": -1.822, "slab_gap_eV": 3.25, "highest_filled_state_shares": {"O": 0.95, "Si": 0.03, "Hf": 0.0, "Ti": 0.0, "Mg": 0.02}, "lowest_empty_state_shares": {"O": 0.23, "Si": 0.01, "Hf": 0.02, "Ti": 0.73, "Mg": 0.01}, "threshold_shift_V": 0.906, "largest_force_left_eV_per_angstrom": 0.083, "dopants": {"Mg": {"effective_coordination_number": 3.9, "oxygen_bond_angstrom": 1.997, "share_of_its_oxygens_on_Si": 0.25, "share_of_its_oxygens_on_Hf": 0.69}, "Ti": {"effective_coordination_number": 3.99, "oxygen_bond_angstrom": 1.858, "share_of_its_oxygens_on_Si": 0.25, "share_of_its_oxygens_on_Hf": 0.62}}, "Si_O_Si_bridges": 44, "oxygens_on_one_Si": 8, "O_O_bonds": 0}, "structure_from_the_learned_potentials": {"cell_angstrom": [10.5, 10.5, 29.0], "elements": "O O O O O O O O O O Si O O Si O Si O Si Si Si O O Si O Si Si O O O O O O O O O Si Si Si Si O O O O Si Si Si Si O O O O O O Si O Si Si Si O Si Si O O O Si O O O O O O O O O Hf O O Hf O O O O Hf Hf O Hf Hf O O O O O O O Hf Hf Hf O O O Hf O O O O Hf O O O O O Hf Hf O O O O Hf O O O Hf Hf O O Hf Hf O O O Hf O Hf O O Hf Hf O Hf O Hf O O O Ti O O O Mg O O Mg Ti O O O O Mg Mg Ti O O O Ti", "tags": "11111101011001100110110011000111111010000000110010101101010001010100000021221212222211112112111112211221111222121222221121212211222221111121221111111111111111111111", "positions_angstrom": [[3.002, 6.163, 13.316], [5.686, 7.265, 13.213], [9.832, 10.062, 11.052], [1.526, 0.405, 9.839], [10.114, 4.377, 10.899], [9.406, 3.602, 13.395], [4.453, 9.65, 6.956], [10.082, 0.409, 13.62], [8.537, 1.467, 6.508], [9.17, 6.617, 11.318], [2.884, 6.879, 11.852], [7.376, 3.233, 5.195], [0.946, 4.693, 7.197], [2.636, 2.678, 12.844], [5.969, 0.217, 10.815], [6.876, 3.673, 9.118], [5.668, 2.308, 6.72], [6.488, 0.373, 12.364], [1.594, 1.93, 10.373], [7.638, 4.477, 6.236], [7.574, 4.7, 10.182], [6.991, 2.128, 9.548], [7.037, 1.801, 5.98], [3.736, 7.984, 9.016], [0.937, 0.54, 14.513], [0.022, 10.302, 9.658], [4.227, 7.091, 6.609], [0.634, 2.072, 6.788], [2.06, 8.692, 7.09], [9.941, 8.398, 13.018], [4.016, 3.104, 13.546], [3.493, 8.356, 12.082], [7.832, 9.984, 12.582], [0.311, 2.079, 11.399], [1.292, 6.979, 11.523], [10.15, 5.696, 7.22], [10.385, 7.018, 12.34], [1.544, 3.213, 7.526], [5.978, 0.838, 9.367], [6.539, 0.26, 5.603], [0.088, 8.867, 8.922], [5.784, 6.479, 8.585], [7.687, 3.846, 7.734], [4.573, 2.698, 7.846], [5.119, 8.436, 12.28], [4.837, 7.095, 9.789], [0.469, 8.68, 7.34], [9.09, 5.178, 6.095], [3.847, 6.146, 10.732], [5.279, 3.87, 8.76], [5.359, 9.871, 13.008], [10.352, 9.984, 6.564], [2.898, 2.187, 11.31], [9.413, 9.87, 12.584], [9.738, 0.863, 8.695], [10.488, 3.479, 12.19], [5.798, 6.813, 6.978], [9.068, 5.39, 10.232], [4.536, 1.378, 8.802], [9.944, 0.983, 7.094], [3.575, 8.362, 7.426], [2.183, 4.214, 15.308], [6.461, 5.6, 6.149], [1.978, 1.534, 13.773], [6.073, 9.755, 6.82], [6.652, 1.826, 12.922], [9.519, 5.755, 8.714], [6.605, 8.215, 6.668], [3.15, 3.108, 7.185], [6.627, 10.364, 8.235], [1.504, 2.949, 9.114], [10.481, 7.232, 6.823], [4.654, 1.235, 21.988], [6.17, 7.923, 19.747], [1.152, 7.956, 23.377], [1.149, 9.21, 21.794], [9.782, 4.194, 16.354], [6.401, 5.371, 22.277], [0.905, 2.11, 18.46], [1.154, 6.484, 21.99], [6.4, 3.997, 23.747], [8.148, 9.212, 21.794], [9.902, 5.373, 22.277], [4.654, 2.704, 23.379], [6.792, 6.902, 16.824], [1.26, 3.71, 19.73], [7.416, 3.021, 17.417], [10.146, 4.937, 19.97], [8.151, 6.487, 21.987], [7.174, 8.793, 15.244], [3.133, 2.615, 19.721], [1.155, 3.958, 21.797], [6.43, 10.445, 20.179], [9.41, 6.743, 16.21], [2.714, 6.305, 18.214], [1.279, 9.007, 19.583], [2.895, 1.182, 18.318], [2.904, 1.557, 23.805], [2.901, 3.998, 23.756], [6.366, 2.895, 15.698], [4.358, 3.447, 15.434], [9.897, 1.558, 23.804], [2.904, 6.808, 23.805], [1.575, 10.093, 17.884], [7.584, 5.183, 14.595], [6.661, 6.292, 18.699], [1.501, 3.881, 12.727], [6.401, 9.248, 23.753], [8.152, 1.24, 21.979], [4.652, 6.486, 21.986], [3.224, 8.019, 19.128], [9.899, 0.122, 22.278], [4.686, 3.992, 19.679], [6.4, 6.806, 23.804], [9.902, 6.808, 23.803], [4.658, 9.211, 21.792], [4.649, 3.959, 21.796], [2.901, 0.122, 22.277], [8.555, 7.318, 18.811], [9.658, 9.557, 16.809], [1.151, 1.235, 21.994], [4.741, 9.365, 19.674], [4.653, 7.956, 23.377], [9.918, 9.945, 19.782], [2.902, 9.249, 23.746], [8.152, 2.706, 23.373], [5.667, 7.006, 15.142], [5.848, 2.84, 18.549], [8.152, 3.964, 21.791], [6.406, 1.555, 23.802], [8.151, 7.956, 23.378], [9.9, 4.0, 23.749], [6.404, 0.119, 22.277], [1.31, 4.76, 17.954], [2.892, 10.38, 20.147], [9.863, 5.765, 18.085], [7.962, 9.178, 19.606], [4.495, 8.41, 15.878], [1.152, 2.708, 23.382], [3.258, 2.393, 16.791], [2.903, 5.37, 22.282], [9.897, 9.249, 23.75], [0.824, 7.24, 18.746], [6.286, 5.081, 20.246], [10.225, 0.589, 17.447], [7.998, 4.797, 18.129], [4.648, 5.346, 15.482], [5.715, 8.022, 10.787], [7.442, 3.246, 13.837], [0.162, 6.086, 13.741], [8.694, 1.561, 17.73], [5.751, 9.749, 16.503], [8.222, 8.305, 16.544], [2.801, 5.152, 20.078], [4.484, 10.431, 17.946], [0.458, 1.373, 15.898], [2.205, 6.842, 16.259], [1.086, 3.185, 16.571], [2.612, 8.805, 16.138], [9.274, 5.276, 14.954], [4.639, 5.537, 18.282], [1.629, 9.684, 14.87], [7.249, 9.479, 17.77], [1.938, 5.82, 14.694]]}, "structure_after_r2SCAN": {"cell_angstrom": [10.5, 10.5, 29.0], "elements": "O O O O O O O O O O Si O O Si O Si O Si Si Si O O Si O Si Si O O O O O O O O O Si Si Si Si O O O O Si Si Si Si O O O O O O Si O Si Si Si O Si Si O O O Si O O O O O O O O O Hf O O Hf O O O O Hf Hf O Hf Hf O O O O O O O Hf Hf Hf O O O Hf O O O O Hf O O O O O Hf Hf O O O O Hf O O O Hf Hf O O Hf Hf O O O Hf O Hf O O Hf Hf O Hf O Hf O O O Ti O O O Mg O O Mg Ti O O O O Mg Mg Ti O O O Ti", "tags": "11111101011001100110110011000111111010000000110010101101010001010100000021221212222211112112111112211221111222121222221121212211222221111121221111111111111111111111", "positions_angstrom": [[2.975, 5.939, 13.257], [5.628, 7.063, 13.162], [9.765, 10.006, 11.021], [1.511, 0.364, 9.83], [10.141, 4.348, 10.904], [9.321, 3.474, 13.326], [4.453, 9.65, 6.956], [10.114, 0.254, 13.561], [8.537, 1.467, 6.508], [9.14, 6.551, 11.325], [2.857, 6.739, 11.832], [7.376, 3.233, 5.195], [0.946, 4.693, 7.197], [2.607, 2.507, 12.841], [5.962, 0.145, 10.786], [6.876, 3.673, 9.118], [5.668, 2.308, 6.72], [6.458, 0.223, 12.339], [1.573, 1.893, 10.334], [7.638, 4.477, 6.236], [7.586, 4.671, 10.19], [6.983, 2.127, 9.564], [7.037, 1.801, 5.98], [3.736, 7.984, 9.016], [0.988, 0.254, 14.425], [-0.003, 10.287, 9.654], [4.227, 7.091, 6.609], [0.634, 2.072, 6.788], [2.06, 8.692, 7.09], [9.938, 8.281, 13.0], [4.0, 2.918, 13.522], [3.447, 8.21, 12.13], [7.808, 9.853, 12.604], [0.269, 2.013, 11.341], [1.264, 6.853, 11.517], [10.15, 5.696, 7.22], [10.368, 6.891, 12.346], [1.544, 3.213, 7.526], [5.978, 0.838, 9.367], [6.539, 0.26, 5.603], [0.088, 8.867, 8.922], [5.784, 6.479, 8.585], [7.687, 3.846, 7.734], [4.573, 2.698, 7.846], [5.076, 8.287, 12.295], [4.81, 7.056, 9.773], [0.469, 8.68, 7.34], [9.09, 5.178, 6.095], [3.809, 6.074, 10.671], [5.279, 3.87, 8.76], [5.342, 9.722, 13.002], [10.352, 9.984, 6.564], [2.863, 2.138, 11.283], [9.386, 9.737, 12.547], [9.738, 0.863, 8.695], [10.448, 3.381, 12.161], [5.798, 6.813, 6.978], [9.077, 5.349, 10.222], [4.536, 1.378, 8.802], [9.944, 0.983, 7.094], [3.575, 8.362, 7.426], [2.187, 3.886, 15.314], [6.461, 5.6, 6.149], [2.01, 1.302, 13.73], [6.073, 9.755, 6.82], [6.591, 1.674, 12.902], [9.519, 5.755, 8.714], [6.605, 8.215, 6.668], [3.15, 3.108, 7.185], [6.627, 10.364, 8.235], [1.504, 2.949, 9.114], [10.481, 7.232, 6.823], [4.616, 0.646, 21.91], [6.116, 7.43, 19.645], [1.114, 7.368, 23.3], [1.112, 8.621, 21.716], [9.733, 3.829, 16.211], [6.363, 4.783, 22.199], [0.863, 1.629, 18.396], [1.116, 5.896, 21.912], [6.362, 3.408, 23.67], [8.11, 8.623, 21.717], [9.864, 4.785, 22.2], [4.616, 2.116, 23.301], [6.743, 6.538, 16.792], [1.224, 3.222, 19.652], [7.365, 2.569, 17.356], [10.096, 4.417, 19.907], [8.113, 5.899, 21.909], [7.183, 8.397, 15.173], [3.088, 2.107, 19.652], [1.117, 3.37, 21.72], [6.384, 9.922, 20.117], [9.399, 6.36, 16.204], [2.671, 5.829, 18.105], [1.247, 8.521, 19.494], [2.864, 0.72, 18.226], [2.866, 0.968, 23.727], [2.863, 3.409, 23.678], [6.329, 2.633, 15.651], [4.3, 3.137, 15.425], [9.859, 0.97, 23.727], [2.866, 6.22, 23.727], [1.55, 9.62, 17.798], [7.5, 5.007, 14.552], [6.591, 5.802, 18.615], [1.44, 3.703, 12.818], [6.363, 8.66, 23.675], [8.114, 0.651, 21.901], [4.614, 5.898, 21.908], [3.192, 7.526, 19.014], [9.861, -0.466, 22.2], [4.64, 3.479, 19.597], [6.362, 6.217, 23.726], [9.864, 6.219, 23.726], [4.62, 8.622, 21.715], [4.611, 3.371, 21.718], [2.863, -0.466, 22.2], [8.511, 6.825, 18.791], [9.654, 9.132, 16.726], [1.113, 0.646, 21.916], [4.69, 8.871, 19.595], [4.615, 7.367, 23.299], [9.889, 9.432, 19.751], [2.864, 8.66, 23.668], [8.114, 2.118, 23.296], [5.687, 6.619, 15.052], [5.812, 2.324, 18.48], [8.114, 3.375, 21.714], [6.368, 0.966, 23.724], [8.113, 7.368, 23.301], [9.862, 3.411, 23.671], [6.366, -0.469, 22.199], [1.252, 4.294, 17.886], [2.849, 9.867, 20.072], [9.813, 5.315, 18.045], [7.927, 8.673, 19.548], [4.479, 8.0, 15.806], [1.114, 2.119, 23.304], [3.241, 1.978, 16.743], [2.865, 4.781, 22.204], [9.859, 8.661, 23.672], [0.79, 6.743, 18.705], [6.233, 4.565, 20.161], [10.222, 0.179, 17.341], [7.95, 4.331, 18.049], [4.562, 5.041, 15.426], [5.677, 7.954, 10.798], [7.351, 3.094, 13.793], [0.124, 5.91, 13.713], [8.682, 1.131, 17.588], [5.73, 9.319, 16.46], [8.209, 7.913, 16.486], [2.766, 4.643, 19.994], [4.453, 9.97, 17.885], [0.49, 1.003, 15.842], [2.123, 6.478, 16.191], [1.035, 2.809, 16.483], [2.585, 8.435, 16.05], [9.224, 4.995, 14.882], [4.588, 5.0, 18.175], [1.677, 9.388, 14.748], [7.242, 9.057, 17.718], [1.925, 5.477, 14.614]]}, "run_times": ["melt and quench of 2 cells with the learned potential PET-MAD, 64 runs (164 atoms): 3,174 to 5,339 s each on 4 vCPUs (AMD EPYC, Intel Xeon).", "r²SCAN relaxation, 128 runs (164 atoms): 105 to 850 s each on 16 vCPUs (AMD EPYC, Intel Xeon).", "HSE06 single point, 4 runs (164 atoms): 424 to 1,184 s each on 16 vCPUs (AMD EPYC, Intel Xeon)."]}